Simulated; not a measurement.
{"step": "cyclo[CCH(O)CH2CH2CCHCH2CH2]* → cyclo[CCH(O)CH2CH2CCHCH2CH]* + H*", "face": "Ir(111)", "about": "Part of a network of reactions for the thermal atomic layer deposition of Ir on itself. The slab was cut from the crystal at rev-vdW-DF2's lattice (a = 3.859 Å), and is 11.1 Å thick, with its lowest 67% of atoms held. In rev-vdW-DF2's tests of this slab with Cl, CO and an adatom, a finer k-mesh than the energies' moved an energy of adsorption by up to 0.02 eV (1.0%), a wider cell (where the site was the same) by 0.05 eV (2.3%), and more held layers by 0.06 eV (2.9%), where the percentages are of those energies' mean size.", "method": "Plane-wave PAW DFT in our DFT code. rev-vdW-DF2 made the structures and vibrations, from starts that learned potentials proposed, and r²SCAN+rVV10, optB88-vdW and RPBE are single points on those structures. optB88-vdW is close kin to rev-vdW-DF2, so their agreement shows little, and RPBE has no dispersion, so it binds large fragments too weakly. A star marks what is adsorbed. Each fragment is alone in its cell on a clean face, where a film that grows is crowded and rough. Energies are electronic, with no zero-point energy unless they say so. The slab is Ir96, with its lowest 64 atoms held, in a cell of 1.03 nm² by 27.5 Å, with a dipole correction. Its k-mesh is 2×2 shifted for structures and 3×3 shifted for energies, which are extrapolated from a Gaussian smearing of 0.2 eV. Each energy had a search for lower electronic states. rev-vdW-DF2's also tested for a magnet, and the other methods have spin only where it found one. Wavenumbers are with the slab held still, so by the reduced mass the stretch of a bond to one of its atoms is too low, by up to about half where that atom is much the lighter. Reactants and products are each at their lowest found, and apart, from runs that aren't among those timed here. Atoms count as bonded within 1.22 times the sum of their covalent radii plus 0.1 Å, and hollows of different stacking aren't told apart.", "search": "The learned potential PET-MAD began 18 scans and 40 guesses with the bonds half made, and refined the lowest, which it also tried at 24 other places. Another learned potential climbed from 32 copies of the lowest tops. DFT tried 1 of the lowest paths, and a lower one may exist. Moves between sites and conformers are taken to be faster than the step. One calculator jumped between all these structures, which is the likely cause of any warning on its trajectory's energy.", "known_errors": ["Against 15 barriers of small molecules on Ru, Rh, Ir and NiAl, derived from measurements (three are those of functionals that match molecular beams, one of them RPBE), the mean absolute error was 0.41 eV (46% of the mean size) in rev-vdW-DF2, 0.50 (55%) in r²SCAN+rVV10, 0.35 (39%) in optB88-vdW and 0.16 (18%) in RPBE. On average rev-vdW-DF2 put the 7 from the gas 0.56 eV (77%) too low, the 5 splittings on the surface 0.29 eV (31%) too low and the 3 recombinations 0.28 eV (22%) too high. In rev-vdW-DF2, 29 differences between them of over 0.2 eV (0.87 on average) were 58% off, and 86% had the right sign. So rev-vdW-DF2 missed our pass mark (0.2 eV and 25%, with differences under 50% off and 85% right in sign). RPBE met it. Trends between faces are barely tested. No measured case had a halogen, a precursor or a large ligand, or was on Mo or a silicide.", "A random 162 steps were searched again on PET-MAD alone, about three times as hard and from another seed. In rev-vdW-DF2 its top was over 0.1 eV lower (about 14% of a typical barrier) in 24, and that much higher in 11. Only 10 of the lower ones were converged saddles that lead to the products, and those were at most 0.5 eV lower.", "As a test of the program alone, VASP made r²SCAN+rVV10 single points on the same structures for 1099 steps of smaller fragments without spin. Its barriers differed from our DFT code's by a mean 0.004 eV (0.6% of their mean size), and by at most 0.03."], "outcome": "The top is a saddle that was converged on DFT's forces, with a negative curvature along its mode. DFT relaxations from its two sides gave the structures before and after it. Those could stop at 0.05 eV/Å, so either may be a shelf and no true minimum.", "top_above_the_reactants_eV": {"rev-vdW-DF2": 0.16, "r²SCAN+rVV10": 0.15, "optB88-vdW": 0.24, "RPBE": 0.23, "range": "0.09 eV, 46% of their mean size (0.09 eV without RPBE)"}, "reaction_energy_eV": {"rev-vdW-DF2": -0.62, "r²SCAN+rVV10": -0.65, "optB88-vdW": -0.58, "RPBE": -0.55, "range": "0.10 eV, 17% of their mean size (0.07 eV without RPBE)", "signs": "agree"}, "rates": {"about": "By transition-state theory, at kT/h over the highest in free energy of the top and the two sides, with no tunnelling, diffusion or count of equivalent paths. Where two fragments meet, a constant is per site, and is to be multiplied by both coverages. The adsorbate's atoms vibrate harmonically on a rigid slab, with imaginary modes and those under 50 cm⁻¹ raised to that, which understates the entropy of what is loosely bound.", "°C": [200, 300, 400], "forward": {"rev-vdW-DF2_zero_point_change_to_the_top_eV": -0.1, "rev-vdW-DF2_prefactor_over_the_top_at_300_°C_per_s": "7.1e+12", "log10_rate_constant_per_s": {"rev-vdW-DF2": [12.2, 12.4, 12.5], "r²SCAN+rVV10": [12.3, 12.5, 12.6], "optB88-vdW": [11.3, 11.6, 11.9], "RPBE": [11.4, 11.7, 11.9], "range": [1.0, 0.9, 0.7], "range_without_RPBE": [1.0, 0.9, 0.7]}}, "backward": {"rev-vdW-DF2_zero_point_change_to_the_top_eV": -0.01, "rev-vdW-DF2_prefactor_over_the_top_at_300_°C_per_s": "6.3e+12", "log10_rate_constant_per_s": {"rev-vdW-DF2": [4.5, 6.0, 7.0], "r²SCAN+rVV10": [4.3, 5.8, 6.9], "optB88-vdW": [4.1, 5.6, 6.7], "RPBE": [4.5, 6.0, 7.0], "range": [0.4, 0.4, 0.3], "range_without_RPBE": [0.4, 0.4, 0.3]}}}, "in_rev-vdW-DF2": {"apart": {"cyclo[CCH(O)CH2CH2CCHCH2CH2]*": "O to 1 Ir; C to 2 Ir (×2); H to 1 Ir; C to 1 Ir", "H*": "H to 1 Ir", "cyclo[CCH(O)CH2CH2CCHCH2CH]*": "O to 1 Ir; C to 2 Ir (×2); C to 1 Ir (×2)"}, "along_the_path": {"before": {"eV_against_the_top_on_the_structures_mesh": -0.2, "parting_C5–H6_Å": 1.15, "bonded": "O to 1 Ir; C to 2 Ir (×2); H to 1 Ir; C to 1 Ir"}, "top": {"eV_against_the_top_on_the_structures_mesh": 0.0, "parting_C5–H6_Å": 1.49, "bonded": "O to 1 Ir; C to 2 Ir (×2); C to 1 Ir (×2); H to 1 Ir"}, "after": {"eV_against_the_top_on_the_structures_mesh": -0.58, "parting_C5–H6_Å": 2.62, "bonded": "O to 1 Ir; C to 2 Ir (×2); C to 1 Ir (×2); H to 3 Ir"}}, "at_the_top": {"bonds_to_the_slab_Å": {"O1–Ir(s)": [1.98], "C4–Ir(s)": [2.09, 2.1], "C5–Ir(s)": [2.29], "H6–Ir(s)": [1.64], "C11–Ir(s)": [2.13], "C13–Ir(s)": [2.09, 2.12]}, "own_bonds_Å": {"O1–C2": 1.42, "C2–C4": 1.52, "C4–C5": 1.51, "C5–C8": 1.53, "C8–C11": 1.53, "C11–C13": 1.49, "C13–C14": 1.52, "C2–C17": 1.55, "C14–C17": 1.54}, "bader_charge_e": -0.68, "bader_charges_e": {"O1": -0.92, "C2": 0.52, "C4": -0.21, "C5": -0.08, "C8": 0.05, "C11": -0.08, "C13": -0.21, "C14": 0.04, "C17": 0.04}, "work_function_eV": {"clean": 5.75, "with_it": 4.51}, "d_band_centre_of_the_bonded_atoms_when_clean_eV": -2.13, "largest_move_of_a_slab_atom_Å": 0.12, "wavenumbers_cm-1": "712i 139 156 196 220 243 301 324 366 376 416 443 462 505 529 565 580 646 673 727 798 806 843 872 909 920 952 974 1002 1007 1048 1076 1094 1118 1126 1152 1179 1197 1223 1240 1255 1274 1304 1311 1386 1400 1439 2024 2791 2823 2885 2898 2911 2928 2957 2959 2997", "structure_Å": "O1 0.00 0.00 2.05; C2 1.07 -0.69 2.66; H3 1.58 0.03 3.34; C4 2.10 -1.22 1.68; C5 3.28 -2.00 2.22; H6 4.62 -2.05 1.60; H7 3.84 -1.36 2.93; C8 3.05 -3.39 2.83; H9 2.72 -3.28 3.88; H10 4.02 -3.92 2.88; C11 2.05 -4.25 2.06; H12 1.91 -5.22 2.58; C13 0.75 -3.61 1.71; C14 -0.14 -3.00 2.79; H15 -1.10 -2.68 2.33; H16 -0.41 -3.79 3.51; C17 0.46 -1.80 3.55; H18 1.22 -2.13 4.28; H19 -0.34 -1.33 4.14; Ir(s) -0.11 0.08 0.07; Ir(s) 1.23 -2.30 0.12; Ir(s) 2.63 0.04 0.10; Ir(s) 4.04 -2.31 0.09; Ir(s) 2.67 -4.71 0.07; Ir(s) -0.10 -4.64 0.11"}}, "run_times": ["a search for a fragment's poses with the learned potential PET-MAD (115 atoms): 748 s on 16 vCPUs (AMD EPYC).", "a search for a step's saddles with the learned potential PET-MAD (115 atoms): 701 s on 16 vCPUs (AMD EPYC).", "rev-vdW-DF2 search for a saddle and its ends in our DFT code, with the learned potential PET-MAD choosing the steps (115 atoms): 627 s on 16 vCPUs (AMD EPYC).", "rev-vdW-DF2 relaxation of a slab in our DFT code (96 atoms): 58 s on 16 vCPUs (AMD EPYC).", "rev-vdW-DF2 single point on a slab in our DFT code, with a search for lower electronic states, 3 runs (96 to 115 atoms): 30 to 676 s each on 16 vCPUs (AMD EPYC).", "r²SCAN+rVV10 single point on a slab in our DFT code, with a search for lower electronic states, 2 runs (96 to 115 atoms): 206 to 388 s each on 16 vCPUs (AMD EPYC).", "optB88-vdW single point on a slab in our DFT code, with a search for lower electronic states, 2 runs (96 to 115 atoms): 52 to 75 s each on 16 vCPUs (AMD EPYC).", "RPBE single point on a slab in our DFT code, with a search for lower electronic states, 2 runs (96 to 115 atoms): 39 to 114 s each on 16 vCPUs (AMD EPYC).", "searches for saddles and their ends with a learned potential, and not DFT (115 atoms): 25 s on one shared H100.", "rev-vdW-DF2 force constants of an adsorbate by finite differences in our DFT code, 4 runs (115 atoms): 761 to 935 s each on 16 vCPUs (AMD EPYC)."]}